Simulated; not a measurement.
{"series": "Monolayers with N as an interstitial", "what_changes": "the host", "about": "These values are gathered from the members' own records, and the series may have further members that aren't given here. A pair of members is compared in the methods that have both. The methods disagree on it if two put it in opposite orders, each by more than any stated margin, and it's otherwise too close to tell if one is within that margin. Signs are counted likewise. A percentage is null where the mean size is within the margin. Agreement between methods doesn't show that they're right.", "quantities": [{"quantity": "the neutral defect's formation energy, with every element from its own phase, in eV", "methods_and_checks": ["Plane-wave DFT, of single defects or pairs in free-standing monolayers, in cells of 72 to 252 sites at Γ, with no spin–orbit coupling. Each charge's lowest shape and spin was searched for, and charged cells are corrected to a lone defect. HSE06, r²SCAN+rVV10 and rev-vdW-DF2 are relaxed on their own lattices. The screened hybrid, whose exact exchange follows the sheet's screening, is a single point on HSE06's structure. X_Y is X on a site of Y, v a vacancy, ad an adatom and i an interstitial. The levels missed their lab check, by about 15% of the gap against 12 that were measured on substrates, and ordered those no better than chance. HSE06's type of doping was right in 24 of 26 cases. No formation energy was checked against a measurement."], "members": [{"member": "N_i in MoS₂", "note": "At the charge 0 the same atoms were 1.8 eV lower as another defect, in HSE06, which isn't counted.", "HSE06": 4.26, "r²SCAN+rVV10": 3.84, "rev-vdW-DF2": 3.7}, {"member": "N_i in WS₂", "note": "At the charge 0 the same atoms were 1.8 eV lower as another defect, in HSE06, which isn't counted.", "HSE06": 4.22, "r²SCAN+rVV10": 3.73, "rev-vdW-DF2": 3.58}, {"member": "N_i in MoSe₂", "note": "At the charge 0 the same atoms were 1.0 eV lower as another defect, in HSE06, which isn't counted.", "HSE06": 3.37, "r²SCAN+rVV10": 2.89, "rev-vdW-DF2": 2.72}, {"member": "N_i in MoTe₂", "note": "At the charge 0 the same atoms were 0.2 eV lower as another defect, in HSE06, which isn't counted.", "HSE06": 2.42, "r²SCAN+rVV10": 2.0, "rev-vdW-DF2": 1.83}, {"member": "N_i in InSe", "HSE06": 2.84, "r²SCAN+rVV10": 2.51, "rev-vdW-DF2": 2.68}, {"member": "N_i in HfS₂", "note": "A carrier spreads over the cell, so this value depends on the cell's size. In r²SCAN+rVV10 it moves by +0.22 eV from Γ to the zone's boundary. At the charge 0 the same atoms were 0.4 eV lower as another defect, in HSE06, which isn't counted.", "HSE06": 2.31, "r²SCAN+rVV10": 1.78, "rev-vdW-DF2": 1.42}, {"member": "N_i in ZrS₂", "note": "A carrier spreads over the cell, so this value depends on the cell's size. In r²SCAN+rVV10 it moves by +0.18 eV from Γ to the zone's boundary. At the charge 0 the same atoms were 0.3 eV lower as another defect, in HSE06, which isn't counted.", "HSE06": 2.14, "r²SCAN+rVV10": 1.67, "rev-vdW-DF2": 1.3}, {"member": "N_i in HfSe₂", "note": "A carrier spreads over the cell, so this value depends on the cell's size. In r²SCAN+rVV10 it moves by +0.31 eV from Γ to the zone's boundary.", "HSE06": 1.49, "r²SCAN+rVV10": 1.02, "rev-vdW-DF2": 0.65}, {"member": "N_i in PtS₂", "HSE06": 2.85, "r²SCAN+rVV10": 2.44, "rev-vdW-DF2": 2.37}, {"member": "N_i in SnS₂", "note": "At the charge 0 the same atoms were 0.1 eV lower as another defect, in HSE06, which isn't counted.", "HSE06": 2.58, "r²SCAN+rVV10": 2.28, "rev-vdW-DF2": 2.1}, {"member": "N_i in SnSe₂", "note": "At the charge 0 the same atoms were 0.1 eV lower as another defect, in HSE06, which isn't counted.", "HSE06": 2.63, "r²SCAN+rVV10": 2.28, "rev-vdW-DF2": 2.07}, {"member": "N_i in GaSe", "HSE06": 2.23, "r²SCAN+rVV10": 1.93, "rev-vdW-DF2": 2.1}, {"member": "N_i in GaS", "HSE06": 2.21, "r²SCAN+rVV10": 1.92, "rev-vdW-DF2": 2.12}, {"member": "N_i in MoSi₂N₄", "note": "At the charge 0 the same atoms were 1.3 eV lower as another defect, in HSE06, which isn't counted.", "HSE06": 6.18, "r²SCAN+rVV10": 5.87, "rev-vdW-DF2": 5.57}, {"member": "N_i in WSi₂N₄", "note": "At the charge 0 the same atoms were 1.5 eV lower as another defect, in HSE06, which isn't counted.", "HSE06": 6.38, "r²SCAN+rVV10": 6.09, "rev-vdW-DF2": 5.77}, {"member": "N_i in ZrNCl", "HSE06": 3.82, "r²SCAN+rVV10": 3.51, "rev-vdW-DF2": 3.39}], "agreement": {"margin": 0.1, "all methods": {"on_each_member's_sign": {"agree": 16, "disagree": 0}, "on_each_pair's_order": {"agree": 105, "disagree": 2, "too_close_to_tell": 13}}, "r²SCAN+rVV10 against HSE06": {"on_each_member's_sign": {"agree": 16, "disagree": 0}, "on_each_pair's_order": {"agree": 110, "disagree": 0, "too_close_to_tell": 10}, "mean_difference": -0.386, "mean_absolute_difference_as_percent_of_the_mean_size": 11.9, "mean_absolute_difference_in_changes_between_members_as_percent_of_their_mean_size": 6.4}, "rev-vdW-DF2 against HSE06": {"on_each_member's_sign": {"agree": 16, "disagree": 0}, "on_each_pair's_order": {"agree": 105, "disagree": 2, "too_close_to_tell": 13}, "mean_difference": -0.535, "mean_absolute_difference_as_percent_of_the_mean_size": 16.5, "mean_absolute_difference_in_changes_between_members_as_percent_of_their_mean_size": 17.9}}}, {"quantity": "the (+1/0) level, in eV above the middle of each method's own gap", "methods_and_checks": ["Plane-wave DFT, of single defects or pairs in free-standing monolayers, in cells of 72 to 252 sites at Γ, with no spin–orbit coupling. Each charge's lowest shape and spin was searched for, and charged cells are corrected to a lone defect. HSE06, r²SCAN+rVV10 and rev-vdW-DF2 are relaxed on their own lattices. The screened hybrid, whose exact exchange follows the sheet's screening, is a single point on HSE06's structure. X_Y is X on a site of Y, v a vacancy, ad an adatom and i an interstitial. The levels missed their lab check, by about 15% of the gap against 12 that were measured on substrates, and ordered those no better than chance. HSE06's type of doping was right in 24 of 26 cases. No formation energy was checked against a measurement."], "members": [{"member": "N_i in MoS₂", "note": "HSE06's gap is 2.22 eV. At the charge +1 the same atoms were 0.4 eV lower as another defect, in HSE06, which isn't counted. At the charge 0 the same atoms were 1.8 eV lower as another defect, in HSE06, which isn't counted.", "HSE06": -0.96, "screened hybrid": -0.96, "r²SCAN+rVV10": -0.85, "rev-vdW-DF2": -0.7}, {"member": "N_i in WS₂", "note": "HSE06's gap is 2.36 eV. At the charge +1 the same atoms were 1.3 eV lower as another defect, in r²SCAN+rVV10's rough search, which isn't counted. At the charge 0 the same atoms were 1.8 eV lower as another defect, in HSE06, which isn't counted.", "HSE06": -1.14, "screened hybrid": -1.12, "r²SCAN+rVV10": -1.07, "rev-vdW-DF2": -0.93}, {"member": "N_i in MoSe₂", "note": "HSE06's gap is 1.98 eV. At the charge 0 the same atoms were 1.0 eV lower as another defect, in HSE06, which isn't counted.", "HSE06": -0.67, "screened hybrid": -0.68, "r²SCAN+rVV10": -0.64, "rev-vdW-DF2": -0.53}, {"member": "N_i in MoTe₂", "note": "HSE06's gap is 1.57 eV. At the charge 0 the same atoms were 0.2 eV lower as another defect, in HSE06, which isn't counted.", "HSE06": -0.49, "screened hybrid": -0.51, "r²SCAN+rVV10": -0.47, "rev-vdW-DF2": -0.34}, {"member": "N_i in InSe", "note": "HSE06's gap is 2.27 eV.", "HSE06": -0.64, "screened hybrid": -0.83, "r²SCAN+rVV10": -0.89, "rev-vdW-DF2": -0.44}, {"member": "N_i in HfS₂", "note": "HSE06's gap is 2.18 eV. A carrier spreads over the cell at one of the two charges, so this value depends on the cell's size. In r²SCAN+rVV10 it moves by +0.14 eV from Γ to the zone's boundary. At the charge 0 the same atoms were 0.4 eV lower as another defect, in HSE06, which isn't counted. In HSE06 the charge 0 is never the lowest (negative U).", "HSE06": -0.31, "screened hybrid": -0.44, "r²SCAN+rVV10": -0.77, "rev-vdW-DF2": -0.91}, {"member": "N_i in ZrS₂", "note": "HSE06's gap is 2.05 eV. A carrier spreads over the cell at one of the two charges, so this value depends on the cell's size. In r²SCAN+rVV10 it moves by +0.11 eV from Γ to the zone's boundary. At the charge 0 the same atoms were 0.3 eV lower as another defect, in HSE06, which isn't counted. In HSE06 the charge 0 is never the lowest (negative U).", "HSE06": -0.12, "screened hybrid": -0.26, "r²SCAN+rVV10": -0.51, "rev-vdW-DF2": -0.7}, {"member": "N_i in HfSe₂", "note": "No such level was found in or near the gap."}, {"member": "N_i in PtS₂", "note": "HSE06's gap is 2.69 eV. At the charge +1 the same atoms were 1.1 eV lower as another defect, in r²SCAN+rVV10's rough search, though against the neutral state the counted one then gained most of that in the main cell.", "HSE06": -1.19, "screened hybrid": -1.16, "r²SCAN+rVV10": -1.14, "rev-vdW-DF2": -1.07}, {"member": "N_i in SnS₂", "note": "Its atoms didn't stay as named."}, {"member": "N_i in SnSe₂", "note": "HSE06's gap is 1.52 eV. At the charge +1 the same atoms were 0.5 eV lower as another defect, in r²SCAN+rVV10's rough search, which isn't counted. At the charge 0 the same atoms were 0.1 eV lower as another defect, in HSE06, which isn't counted.", "HSE06": -0.25, "screened hybrid": -0.43, "r²SCAN+rVV10": -0.54, "rev-vdW-DF2": -0.38}, {"member": "N_i in GaSe", "note": "HSE06's gap is 2.85 eV.", "HSE06": -0.97, "screened hybrid": -1.15, "r²SCAN+rVV10": -1.25, "rev-vdW-DF2": -0.75}, {"member": "N_i in GaS", "note": "HSE06's gap is 3.24 eV.", "HSE06": -0.99, "screened hybrid": -1.17, "r²SCAN+rVV10": -1.25, "rev-vdW-DF2": -0.94}, {"member": "N_i in MoSi₂N₄", "note": "HSE06's gap is 2.28 eV. At the charge 0 the same atoms were 1.3 eV lower as another defect, in HSE06, which isn't counted.", "HSE06": -0.86, "screened hybrid": -0.91, "r²SCAN+rVV10": -0.92, "rev-vdW-DF2": -0.87}, {"member": "N_i in WSi₂N₄", "note": "HSE06's gap is 2.64 eV. At the charge +1 the same atoms were 0.2 eV lower as another defect, in r²SCAN+rVV10's rough search, which isn't counted. At the charge 0 the same atoms were 1.5 eV lower as another defect, in HSE06, which isn't counted.", "HSE06": -1.24, "screened hybrid": -1.23, "r²SCAN+rVV10": -1.25, "rev-vdW-DF2": -1.17}, {"member": "N_i in ZrNCl", "note": "HSE06's gap is 2.89 eV. In HSE06 the charge 0 is never the lowest (negative U).", "HSE06": 0.06, "screened hybrid": -0.04, "r²SCAN+rVV10": -0.24, "rev-vdW-DF2": -0.24}], "agreement": {"margin": 0.1, "all methods": {"on_each_member's_sign": {"agree": 13, "disagree": 0, "too_close_to_tell": 1}, "on_each_pair's_order": {"agree": 52, "disagree": 14, "too_close_to_tell": 25}}, "screened hybrid against HSE06": {"on_each_member's_sign": {"agree": 13, "disagree": 0, "too_close_to_tell": 1}, "on_each_pair's_order": {"agree": 73, "disagree": 0, "too_close_to_tell": 18}, "mean_difference": -0.08, "mean_absolute_difference_as_percent_of_the_mean_size": 12.5, "mean_absolute_difference_in_changes_between_members_as_percent_of_their_mean_size": 20.1}, "r²SCAN+rVV10 against HSE06": {"on_each_member's_sign": {"agree": 13, "disagree": 0, "too_close_to_tell": 1}, "on_each_pair's_order": {"agree": 67, "disagree": 6, "too_close_to_tell": 18}, "mean_difference": -0.144, "mean_absolute_difference_as_percent_of_the_mean_size": 26.1, "mean_absolute_difference_in_changes_between_members_as_percent_of_their_mean_size": 45.1}, "rev-vdW-DF2 against HSE06": {"on_each_member's_sign": {"agree": 13, "disagree": 0, "too_close_to_tell": 1}, "on_each_pair's_order": {"agree": 60, "disagree": 10, "too_close_to_tell": 21}, "mean_difference": -0.0143, "mean_absolute_difference_as_percent_of_the_mean_size": 30.7, "mean_absolute_difference_in_changes_between_members_as_percent_of_their_mean_size": 62.2}}}, {"quantity": "the (0/-1) level, in eV above the middle of each method's own gap", "methods_and_checks": ["Plane-wave DFT, of single defects or pairs in free-standing monolayers, in cells of 72 to 252 sites at Γ, with no spin–orbit coupling. Each charge's lowest shape and spin was searched for, and charged cells are corrected to a lone defect. HSE06, r²SCAN+rVV10 and rev-vdW-DF2 are relaxed on their own lattices. The screened hybrid, whose exact exchange follows the sheet's screening, is a single point on HSE06's structure. X_Y is X on a site of Y, v a vacancy, ad an adatom and i an interstitial. The levels missed their lab check, by about 15% of the gap against 12 that were measured on substrates, and ordered those no better than chance. HSE06's type of doping was right in 24 of 26 cases. No formation energy was checked against a measurement."], "members": [{"member": "N_i in MoS₂", "note": "HSE06's gap is 2.22 eV. At the charge 0 the same atoms were 1.8 eV lower as another defect, in HSE06, which isn't counted. At the charge -1 the same atoms were 1.7 eV lower as another defect, in r²SCAN+rVV10's rough search, which isn't counted.", "HSE06": 0.59, "screened hybrid": 0.59, "r²SCAN+rVV10": 0.52, "rev-vdW-DF2": 0.43}, {"member": "N_i in WS₂", "note": "HSE06's gap is 2.36 eV. At the charge 0 the same atoms were 1.8 eV lower as another defect, in HSE06, which isn't counted. At the charge -1 the same atoms were 1.9 eV lower as another defect, in r²SCAN+rVV10's rough search, which isn't counted.", "HSE06": 0.53, "screened hybrid": 0.59, "r²SCAN+rVV10": 0.62, "rev-vdW-DF2": 0.5}, {"member": "N_i in MoSe₂", "note": "HSE06's gap is 1.98 eV. In HSE06 the perfect sheet's own level for trapped electrons is deeper than this one or within 0.2 eV of it, so in this step the defect holds them little better, if at all. At the charge 0 the same atoms were 1.0 eV lower as another defect, in HSE06, which isn't counted.", "HSE06": 1.11, "screened hybrid": 1.08, "r²SCAN+rVV10": 1.02, "rev-vdW-DF2": 0.84}, {"member": "N_i in MoTe₂", "note": "HSE06's gap is 1.57 eV. In HSE06 and the screened hybrid the perfect sheet's own level for trapped electrons is deeper than this one or within 0.2 eV of it, so in this step the defect holds them little better, if at all. At the charge 0 the same atoms were 0.2 eV lower as another defect, in HSE06, which isn't counted.", "HSE06": 0.77, "screened hybrid": 0.85, "r²SCAN+rVV10": 0.84}, {"member": "N_i in InSe", "note": "HSE06's gap is 2.27 eV.", "HSE06": 0.18, "screened hybrid": 0.2, "r²SCAN+rVV10": -0.02, "rev-vdW-DF2": 0.0}, {"member": "N_i in HfS₂", "note": "HSE06's gap is 2.18 eV. A carrier spreads over the cell, so this is a shallow, band-like level whose depth is mostly set by the cell's size, above all in the screened hybrid. In r²SCAN+rVV10 it moves by -0.14 eV from Γ to the zone's boundary. At the charge 0 the same atoms were 0.4 eV lower as another defect, in HSE06, which isn't counted. In HSE06 the charge 0 is never the lowest (negative U).", "HSE06": -0.85, "screened hybrid": -0.88, "r²SCAN+rVV10": -0.61, "rev-vdW-DF2": -0.41}, {"member": "N_i in ZrS₂", "note": "HSE06's gap is 2.05 eV. A carrier spreads over the cell, so this is a shallow, band-like level whose depth is mostly set by the cell's size, above all in the screened hybrid. In r²SCAN+rVV10 it moves by -0.14 eV from Γ to the zone's boundary. At the charge 0 the same atoms were 0.3 eV lower as another defect, in HSE06, which isn't counted. In HSE06 the charge 0 is never the lowest (negative U).", "HSE06": -0.81, "screened hybrid": -0.82, "r²SCAN+rVV10": -0.59, "rev-vdW-DF2": -0.39}, {"member": "N_i in HfSe₂", "note": "HSE06's gap is 1.36 eV. A carrier spreads over the cell, so this is a shallow, band-like level whose depth is mostly set by the cell's size, above all in the screened hybrid. In r²SCAN+rVV10 it moves by -0.23 eV from Γ to the zone's boundary.", "HSE06": -0.49, "screened hybrid": -0.51, "r²SCAN+rVV10": -0.31, "rev-vdW-DF2": -0.12}, {"member": "N_i in PtS₂", "note": "HSE06's gap is 2.69 eV.", "HSE06": 0.33, "screened hybrid": 0.3, "r²SCAN+rVV10": 0.26, "rev-vdW-DF2": 0.21}, {"member": "N_i in SnS₂", "note": "HSE06's gap is 2.52 eV. At the charge 0 the same atoms were 0.1 eV lower as another defect, in HSE06, which isn't counted.", "HSE06": 0.5, "screened hybrid": 0.51, "r²SCAN+rVV10": 0.44, "rev-vdW-DF2": 0.38}, {"member": "N_i in SnSe₂", "note": "HSE06's gap is 1.52 eV. At the charge 0 the same atoms were 0.1 eV lower as another defect, in HSE06, which isn't counted.", "HSE06": 0.28, "screened hybrid": 0.28, "r²SCAN+rVV10": 0.23, "rev-vdW-DF2": 0.19}, {"member": "N_i in GaSe", "note": "HSE06's gap is 2.85 eV.", "HSE06": -0.32, "screened hybrid": -0.28, "r²SCAN+rVV10": -0.39, "rev-vdW-DF2": -0.28}, {"member": "N_i in GaS", "note": "HSE06's gap is 3.24 eV.", "HSE06": -0.16, "screened hybrid": -0.1, "r²SCAN+rVV10": -0.19, "rev-vdW-DF2": -0.29}, {"member": "N_i in MoSi₂N₄", "note": "HSE06's gap is 2.28 eV. At the charge 0 the same atoms were 1.3 eV lower as another defect, in HSE06, which isn't counted. At the charge -1 the same atoms were 0.6 eV lower as another defect, in r²SCAN+rVV10's rough search, which isn't counted.", "HSE06": -0.06, "screened hybrid": -0.01, "r²SCAN+rVV10": -0.08, "rev-vdW-DF2": -0.18}, {"member": "N_i in WSi₂N₄", "note": "HSE06's gap is 2.64 eV. At the charge 0 the same atoms were 1.5 eV lower as another defect, in HSE06, which isn't counted. At the charge -1 the same atoms were 1.7 eV lower as another defect, in r²SCAN+rVV10's rough search, which isn't counted.", "HSE06": -0.31, "screened hybrid": -0.22, "r²SCAN+rVV10": -0.29, "rev-vdW-DF2": -0.34}, {"member": "N_i in ZrNCl", "note": "HSE06's gap is 2.89 eV. In HSE06 the charge 0 is never the lowest (negative U).", "HSE06": 0.06, "screened hybrid": 0.08, "r²SCAN+rVV10": -0.03, "rev-vdW-DF2": -0.06}], "agreement": {"margin": 0.1, "all methods": {"on_each_member's_sign": {"agree": 12, "disagree": 0, "too_close_to_tell": 4}, "on_each_pair's_order": {"agree": 97, "disagree": 3, "too_close_to_tell": 20}}, "screened hybrid against HSE06": {"on_each_member's_sign": {"agree": 13, "disagree": 0, "too_close_to_tell": 3}, "on_each_pair's_order": {"agree": 110, "disagree": 0, "too_close_to_tell": 10}, "mean_difference": 0.0194, "mean_absolute_difference_as_percent_of_the_mean_size": 7.5, "mean_absolute_difference_in_changes_between_members_as_percent_of_their_mean_size": 7.2}, "r²SCAN+rVV10 against HSE06": {"on_each_member's_sign": {"agree": 13, "disagree": 0, "too_close_to_tell": 3}, "on_each_pair's_order": {"agree": 106, "disagree": 0, "too_close_to_tell": 14}, "mean_difference": 0.00437, "mean_absolute_difference_as_percent_of_the_mean_size": 21.4, "mean_absolute_difference_in_changes_between_members_as_percent_of_their_mean_size": 21.1}, "rev-vdW-DF2 against HSE06": {"on_each_member's_sign": {"agree": 12, "disagree": 0, "too_close_to_tell": 3}, "on_each_pair's_order": {"agree": 85, "disagree": 3, "too_close_to_tell": 17}, "mean_difference": -0.00667, "mean_absolute_difference_as_percent_of_the_mean_size": 40.1, "mean_absolute_difference_in_changes_between_members_as_percent_of_their_mean_size": 36.9}}}]}